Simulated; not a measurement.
{"formula": "SrMnF4", "space_group": "I4_1/a", "property": "surface energy and band edges", "of": {"face": "(1 0 1)", "termination": "F, with F at 1.23 Å, Mn at 1.70 Å and F at 2.46 Å beneath it as cut"}, "method": {"name": "r²SCAN+U (U = 1.7 eV on Mn) on a slab", "program": "dft"}, "notes": ["The cut isn't flat, but goes round some atoms.", "With a U, the d or f electrons at a face may have several states, and no other was sought.", "The slab is bare and stoichiometric. A learned potential (PET-OMat) chose its cut and starting positions, from which r²SCAN+U relaxed it, with its middle held.", "The remaining notes are on the crystal's structure and ground state.", "In our tests on five chlorides and bromides, the gap in r²SCAN with a U was up to 1.5 eV too narrow. We have tested no fluoride, whose gap may be several eV too narrow.", "r²SCAN+U can choose the wrong magnetic order, or give one to a crystal that really has none."], "caution": "Some of these results are doubtful; see the notes after them.", "values": {"surface_energy_J_per_m2": null, "ionisation_energy_eV": null, "electron_affinity_eV": null}, "structure": {"origin_choice": 2, "cell": {"a": 5.546, "c": 11.447}, "sites": [["Sr", "4a", 0, 0.25, 0.125], ["Mn", "4b", 0, 0.25, 0.625], ["F", "16f", 0.1912, 0.004, 0.7203]], "relaxed_in": "r²SCAN+U (U = 1.7 eV on Mn)", "starting_structure": "a calculated one from the Alexandria database", "slab": {"atoms": 60, "thickness_A": 25.0, "surface_cell": {"a": 5.55, "b": 6.94, "gamma": 113.6}}}, "ground_state": {"method": "r²SCAN+U", "program": "dft", "energy_above_hull_meV_per_atom": 30, "magnetic_order": "antiferromagnetic"}, "notes_on_the_results": {"notes": ["More than 3.5 Å below the face, neighbouring atoms move 0.5 Å against each other as the slab relaxes, so it may no longer be a piece of this crystal. So its figures are unreliable, and none is given as a value.", "The cut breaks 17.0 Sr–F (2.47 to 2.50 Å) bonds per nm², besides 17.0 Mn–F (2.82 Å) contacts, for the two new faces together."], "on_the_method": {"known_error": "None applies, since it gives no value."}}, "run_times": {"this_property": ["The learned potential PET-OMat, first guess at the structure, which DFT may not use (12 atoms): 12 s on 4 vCPUs (AMD EPYC).", "The learned potential PET-OMat, screening and relaxations of candidate slabs, 3 runs (at most 96 atoms): from 40 s (1 face) to 6.5 min (13 faces) on 16 vCPUs (AMD EPYC), summing to 8.7 min.", "r²SCAN+U relaxation in a fixed cell, 8 runs (9 k-points, spin-polarised, cell with vacuum): from 22 s (24 atoms, 5 steps) to 2.7 min (60 atoms, 8 steps) on 16 vCPUs (AMD EPYC), summing to 11 min.", "r²SCAN+U single point, 9 runs (spin-polarised, cell with vacuum): from 18 s (24 atoms, 16 k-points) to 85 s (60 atoms, 12 k-points) on 16 vCPUs (AMD EPYC), summing to 6.5 min.", "r²SCAN+U single point, 4 runs (spin-polarised): from 19 s (12 atoms, 60 k-points) to 33 s (24 atoms, 9 k-points, cell with vacuum) on 4 vCPUs (AMD EPYC), summing to 1.7 min.", "r²SCAN+U single point with band energies, 4 runs (spin-polarised, cell with vacuum): from 83 s (36 atoms, 16 k-points, bands at 38 k-points) to 3.9 min (60 atoms, 12 k-points, bands at 29 k-points) on 16 vCPUs (AMD EPYC), summing to 11 min.", "r²SCAN+U single point with band energies, 2 runs (12 atoms, bands at 1 k-point, spin-polarised): 10 s (32 k-points) and 13 s (4×4×4 k-mesh) on 4 vCPUs (AMD EPYC).", "HSE06 single point, 3 runs (spin-polarised): from 12 s (12 atoms, 32 k-points) to 84 s (24 atoms, 9 k-points, cell with vacuum) on 16 vCPUs (AMD EPYC), summing to 2.9 min.", "Together these used 11 vCPU-hours.", "These runs were for 4 cuts of its faces together."]}}